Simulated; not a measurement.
{"formula": "NdB3O6", "space_group": "C2/c", "property": "point defect", "of": {"defect": "Co on Nd's site"}, "method": {"name": "r²SCAN supercell at one k-point, searched from several starting structures in PBEsol, relaxed in VASP, given its energies by single points in our DFT code, corrected for its size, and set against HSE06's band edges", "program": "VASP 6.6.1 for the supercells' structures, with our DFT code for their energies, our DFT code for the band edges and the permittivity, and pydefect 0.10.1 for the correction", "known_error": "Twenty-nine levels of Ti to Cu, nearly all in tetrahedral semiconductors, were 0.2 eV from measured ones on average, but both in gaps of over 3.5 eV were 0.8 too high; formation energies were 0.5 eV off for Schottky and Frenkel pairs, nearly all in halides, and a like calculation of neutral oxygen vacancies was 0.8 eV off. All those tests but the oxygen vacancies' had VASP's energies for the supercells, and not our DFT code's. The cells weren't relaxed again in our DFT code, which would usually change the energies only slightly. A capture's relaxation and emission peak are more sensitive to that."}, "notes": ["Charges from +2 to −4 were calculated, in a supercell of 80 atoms whose images lie 9.8 Å apart. There, at one mean-value k-point, away from Γ, VASP relaxed 43 defect structures with PBEsol, and then, with r²SCAN, the best at each charge that the defect held. A relaxation stops, often at its first step in the second functional, once it is predicted to gain under 4 meV more in the first or 8 meV in the second, and that gain is counted. One that runs out of steps may have up to 50 meV left. The size correction (after Kumagai and Oba) uses a static permittivity of 7.7 to 8.6 by axis.", "Aligned by the mean electrostatic potential, HSE06's valence-band top lies 0.86 eV below r²SCAN's, and its conduction-band bottom 0.28 eV above r²SCAN's, whose gap is 6.24 eV with the supercell's settings. The 4f electrons of Nd are held in the core, so any band edge, level or trapping that they would bring is left out. Unless it is said below, a deep level stays put while those edges move, so its depth changes by that edge's shift.", "Where Co has a partly filled d or f shell, its levels are less sure, since r²SCAN misplaces such a shell.", "The remaining notes are on the crystal's structure and ground state.", "A real form can lie above another if it is made at high pressure or temperature. DFT can also misrank two forms, as r²SCAN puts rutile above anatase, and hcp Co above bcc.", "Nd is calculated as trivalent, with its 4f electrons held in the core, so their moment and levels are left out. Its PAW file is pslibrary's, regenerated with an added f projector that was set by agreement with VASP.", "The gap in r²SCAN is usually too narrow, but the 4f levels that are left out, above all Pr's and Tb's, can really lie inside a wide gap, and make the real one narrower still."], "caution": "Some of these results are doubtful; see the notes after them.", "structure": {"cell": {"a": 9.8, "b": 8.102, "c": 6.37, "beta": 126.56}, "sites": [["Nd", "4e", 0, 0.1984, 0.25], ["B", "4e", 0, 0.7791, 0.25], ["B", "8f", 0.2254, 0.433, 0.0839], ["O", "8f", 0.1022, 0.3123, 0.9926], ["O", "8f", 0.1056, 0.1118, 0.712], ["O", "8f", 0.2006, 0.4121, 0.5009]], "relaxed_in": "r²SCAN", "starting_structure": "a measured one from the Crystallography Open Database"}, "values": {"host_band_gap_eV": 7.38, "stable_charges": [0, -1, -2, -4], "further_charges_may_be_stable": true, "transition_levels": [{"charges": "0/-1", "above_valence_band_eV": 1.68, "below_conduction_band_eV": 5.7}, {"charges": "-1/-2", "above_valence_band_eV": 5.48, "below_conduction_band_eV": 1.9}, {"charges": "-2/-4", "above_valence_band_eV": 6.16, "below_conduction_band_eV": 1.22}], "formation_energy_with_fermi_level_at_valence_band_top_eV": {"+1": 3.14, "0": 3.1, "-1": 4.78, "-2": 10.26, "-3": 16.86, "-4": null}, "formation_energy_with_fermi_level_in_mid_gap_eV": 1.09, "growth_for_these_energies": {"favours_the_defect": "most", "chemical_potentials_from_elements_at_0_K_eV": {"Co": -1.79, "Nd": -8.86}, "in_equilibrium_with": ["O₂ gas at 1000 K and 1 bar", "solid B₂O₃ from the Materials Project", "solid NdCoB₅O₁₀ from the Materials Project"]}, "unpaired_electrons_outside_4f_shells": {"0": 4, "-1": 3, "-2": 2, "-4": 2}, "capture_of_a_carrier": {"charge_before": -2, "captures": "hole", "zero_phonon_line_eV": 5.48, "relaxation_energy_eV": 0.89, "mean_phonon_energy_meV": 96, "huang_rhys_factor": null, "classical_barrier_to_nonradiative_capture_eV": 5.88, "emission_peak_if_radiative_eV": 4.58, "emission_width_at_300_K_eV": 0.71}}, "ground_state": {"method": "r²SCAN", "program": "our DFT code", "energy_above_hull_meV_per_atom": 11, "magnetic_order_without_4f_moments": "none"}, "notes_on_the_results": {"notes": ["The formation energies and levels are from single points in our DFT code with r²SCAN, at the same k-point, on the structures that VASP relaxed: the perfect cell's and the defect's at charges of +2, +1, 0, −1, −2, −3 and −4. The elements' energies are our DFT code's too, as the chemical potentials are. The structures, the spins, the orbitals that decide which states count and the relaxation that follows a capture are VASP's. So are r²SCAN's own gap and band edges above, and the energy by which the perfect crystal traps a carrier, which therefore compares only roughly with the energies here. Our DFT code holds the 4f electrons of Nd in the core too, with an f projector that was set by agreement with VASP.", "The level (−2/−4) takes more than one electron at once (negative U), and there the charge −3 lies 0.44 eV higher. No positive state was found to be stable in the gap (though the crossing (+1/0) lies only 0.04 eV inside the valence band).", "At a charge of 0, with four unpaired electrons and 78% of the atoms' spin on one Co, it has 5 O at 1.87 to 2.59 Å, where Nd had 10 O at 2.38 to 2.78 Å (of which 5 O are now 2.85 to 3.61 Å away), and lies 0.8 Å off the site. At a charge of −1, with three unpaired electrons and 93% of the atoms' spin on one Co, it has 6 O at 1.96 to 2.69 Å, where Nd had 10 O at 2.38 to 2.78 Å (of which 4 O are now 2.93 to 3.50 Å away), and lies 0.7 Å off the site. At a charge of −2, with two unpaired electrons and 97% of the atoms' spin on one Co, it has 4 O at 1.99 to 2.66 Å, where Nd had 10 O at 2.38 to 2.78 Å (of which 6 O are now 2.78 to 3.61 Å away), and lies 0.8 Å off the site. At a charge of −4, with two unpaired electrons and 93% of the atoms' spin on one Co, it has 4 O at 2.06 to 2.58 Å and 2 B at 2.12 Å, where Nd had 10 O at 2.38 to 2.78 Å (of which 6 O are now 3.14 to 4.33 Å away), and lies 1.5 Å off the site, and one O atom has moved 1.7 Å off its site.", "At a charge of −2 the defect can capture a hole from the valence-band top, which frees 5.48 eV. The atoms then move, and give 0.89 eV to phonons, so the emission peaks at 4.58 eV. Of that relaxation, 0.45 eV is the correction for the cell's size, mostly for the ions' polarisation beyond it. The motion and its forces are only those within the cell. By the forces that set off that motion, the phonons' mean energy is 96 meV, and so the Huang–Rhys factor is 9.3. That makes the band 0.69 eV wide at half its height in the cold, and 0.71 eV at 300 K. The two states' parabolas cross 5.9 eV up, which is the classical barrier to capture without light. Any error in HSE06's gap passes into these energies. Stiff modes rule the phonons' mean energy, and far softer ones may rule the atoms' motion, so that Huang–Rhys factor can't be trusted. This isn't the light of a transition within Co's own d or f shells, which wasn't calculated. The hole is taken from its band's edge, though by this method it first traps itself in this crystal, by 0.61 eV, which would lower the zero-phonon line by as much. In our tests in GaN, this method's emission peaks were 0.15 to 0.9 eV too low.", "These further numbers aren't settled. A state at a charge of +2 isn't counted, since a carrier is too loosely held for this method to be trusted on its energy. If it is counted, then by r²SCAN's own states, at +2, +1, 0, −1, −2, −3 and −4, (+2/0) lies 0.13 eV above the valence-band top. A carrier in a wide orbital is counted from its band edge there, and moves with it from r²SCAN to HSE06. The energy of so spread a hole depends on the cell. At its one k-point, the perfect crystal's highest filled level lies 0.13 eV below the valence-band top.", "O₂ is taken as no richer than at 1000 K and 1 bar, and all else is at 0 K. With the Fermi level near enough to the conduction-band bottom its energy is below zero, so it would form until it had pushed the Fermi level back.", "At a charge of +1, where it isn't stable, the last carriers may be the band's own, which only so small a cell holds near the defect. The size correction reaches 3.6 eV, so the energy at a charge of −3 and −4 is less sure. By this method, the last electron at a charge of −4 is bound hardly more deeply, if at all, than one that traps itself in the perfect crystal, which gains 1.26 eV with its self-interaction avoided. So it may belong or pass to the host, and that charge may not be stable. An electron that might trap itself beside it wasn't sought. Only the nearest neighbours are listed, so longer bonds may be left out. HSE06 often makes so wide a gap too narrow, by a few tenths of an eV or, in the widest, by over 2 eV, so levels may lie further from one edge or both than is given, and one just inside the true gap may be missed. The edges' error also passes into the formation energies of charged states, and of those with a shallow or localised carrier.", "At one or more charges, the potentials at the distant atoms, on which the correction for the supercell's size is aligned, disagree among themselves. So that correction is unusually uncertain there, and the values that it's likeliest to spoil aren't given.", "The remaining notes are on the crystal's structure and ground state.", "The crystal lies 11 meV per atom above another structure of this formula, one from the Materials Project in space group Pnma."]}, "run_times": {"this_property": ["Our DFT code, r²SCAN single point (20 atoms, 48 k-points): 6 s on 4 vCPUs (AMD EPYC).", "Our DFT code, HSE06 single point with band energies (20 atoms, 3×3×3 k-mesh, bands at 5 k-points): 58 s on 16 vCPUs (AMD EPYC).", "Our DFT code, r²SCAN single point with band energies (20 atoms, 100 k-points, bands at 4 k-points): 16 s on 4 vCPUs (AMD EPYC).", "Our DFT code, r²SCAN DFPT Γ-point phonons, permittivity and Born charges with their ground state (20 atoms, 48 k-points): 4.6 min on 16 vCPUs (AMD EPYC).", "pydefect, finite-size charge corrections, 49 runs: 1 to 3 s each on 4 vCPUs, summing to 1.9 min.", "Our DFT code, r²SCAN single point, 8 runs (80 atoms, 1 k-point): from 15 s to 37 s (spin-polarised, charged cell) on 16 vCPUs (Intel Xeon), summing to 3.2 min.", "Its runs, timed or not, include those on the perfect crystal, and any on an element, but not those behind its hull of competing phases."]}}